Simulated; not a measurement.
{"formula": "C24H26N4O6S2", "space_group": "P-1", "property": "electric field gradients and quadrupole couplings", "method": {"name": "r²SCAN+rVV10", "program": "dft", "known_error": "In our tests on 74 crystals, 83 quadrupole couplings of various elements lay typically 10% from the measured ones, and within 25% four times in five, though small ones can be far off."}, "notes": ["The gradients are for atoms at rest. Vzz is the tensor's principal value of largest size. A coupling is the size of eQVzz/h, for the isotope's tabulated quadrupole moment Q (Stone, IAEA, INDC(NDS)-0833, 2021). A site's number counts its element's sites in the structure's order.", "Our tests had no ²H, and no ¹⁴N in a molecule. Where water or a CH₃, NH₃ or NH₄ group turns, a measured coupling is an average, and can be far smaller.", "The remaining notes are on the crystal's structure and ground state.", "In a crystal of molecules, the gap in r²SCAN+rVV10 was typically 35 to 45% narrower than by G₀W₀ in our tests."], "caution": "Some of these results are doubtful; see the notes after them.", "values": {"sites": {"C1": {"Vzz_1e21_V_per_m2": -1.86, "asymmetry": 0.25}, "C2": {"Vzz_1e21_V_per_m2": 2.76, "asymmetry": 0.71}, "C3": {"Vzz_1e21_V_per_m2": 2.74, "asymmetry": 0.27}, "C4": {"Vzz_1e21_V_per_m2": 3.06, "asymmetry": 0.32}, "C5": {"Vzz_1e21_V_per_m2": 0.71, "asymmetry": 0.42}, "C6": {"Vzz_1e21_V_per_m2": 2.75, "asymmetry": 0.16}, "C7": {"Vzz_1e21_V_per_m2": -2.11, "asymmetry": 0.32}, "C8": {"Vzz_1e21_V_per_m2": 3.27, "asymmetry": 0.24}, "C9": {"Vzz_1e21_V_per_m2": 2.9, "asymmetry": 0.15}, "C10": {"Vzz_1e21_V_per_m2": 2.76, "asymmetry": 0.19}, "C11": {"Vzz_1e21_V_per_m2": 2.81, "asymmetry": 0.06}, "C12": {"Vzz_1e21_V_per_m2": -2.07, "asymmetry": 0.27}, "H1": {"Vzz_1e21_V_per_m2": 3.14, "asymmetry": 0.21, "isotope": "2H", "quadrupole_coupling_size_MHz": 0.217, "highest_NQR_line_MHz": 0.174}, "H2": {"Vzz_1e21_V_per_m2": 2.74, "asymmetry": 0.03, "isotope": "2H", "quadrupole_coupling_size_MHz": 0.19, "highest_NQR_line_MHz": 0.144}, "H3": {"Vzz_1e21_V_per_m2": 2.87, "asymmetry": 0.06, "isotope": "2H", "quadrupole_coupling_size_MHz": 0.198, "highest_NQR_line_MHz": 0.152}, "H4": {"Vzz_1e21_V_per_m2": 2.76, "asymmetry": 0.03, "isotope": "2H", "quadrupole_coupling_size_MHz": 0.191, "highest_NQR_line_MHz": 0.144}, "H5": {"Vzz_1e21_V_per_m2": 2.68, "asymmetry": 0.07, "isotope": "2H", "quadrupole_coupling_size_MHz": 0.185, "highest_NQR_line_MHz": 0.143}, "H6": {"Vzz_1e21_V_per_m2": 3.15, "asymmetry": 0.21, "isotope": "2H", "quadrupole_coupling_size_MHz": 0.217, "highest_NQR_line_MHz": 0.175}, "H7": {"Vzz_1e21_V_per_m2": 2.96, "asymmetry": 0.06, "isotope": "2H", "quadrupole_coupling_size_MHz": 0.204, "highest_NQR_line_MHz": 0.156}, "H8": {"Vzz_1e21_V_per_m2": 2.8, "asymmetry": 0.11, "isotope": "2H", "quadrupole_coupling_size_MHz": 0.194, "highest_NQR_line_MHz": 0.151}, "H9": {"Vzz_1e21_V_per_m2": 2.82, "asymmetry": 0.04, "isotope": "2H", "quadrupole_coupling_size_MHz": 0.195, "highest_NQR_line_MHz": 0.148}, "H10": {"Vzz_1e21_V_per_m2": 2.56, "asymmetry": 0.2, "isotope": "2H", "quadrupole_coupling_size_MHz": 0.177, "highest_NQR_line_MHz": 0.141}, "H11": {"Vzz_1e21_V_per_m2": 2.88, "asymmetry": 0.05, "isotope": "2H", "quadrupole_coupling_size_MHz": 0.199, "highest_NQR_line_MHz": 0.152}, "H12": {"Vzz_1e21_V_per_m2": 2.85, "asymmetry": 0.1, "isotope": "2H", "quadrupole_coupling_size_MHz": 0.197, "highest_NQR_line_MHz": 0.153}, "H13": {"Vzz_1e21_V_per_m2": 2.85, "asymmetry": 0.07, "isotope": "2H", "quadrupole_coupling_size_MHz": 0.197, "highest_NQR_line_MHz": 0.151}, "O1": {"Vzz_1e21_V_per_m2": 12.2, "asymmetry": 0.18, "isotope": "17O", "quadrupole_coupling_size_MHz": 7.53, "highest_NQR_line_MHz": 2.24}, "O2": {"Vzz_1e21_V_per_m2": 12.4, "asymmetry": 0.11, "isotope": "17O", "quadrupole_coupling_size_MHz": 7.69, "highest_NQR_line_MHz": 2.3}, "O3": {"Vzz_1e21_V_per_m2": 12.1, "asymmetry": 0.13, "isotope": "17O", "quadrupole_coupling_size_MHz": 7.48, "highest_NQR_line_MHz": 2.24}, "N1": {"Vzz_1e21_V_per_m2": -7.33, "asymmetry": 0.41, "Vzz_axis": "at 86° to the line to its nearest atom, an H", "isotope": "14N", "quadrupole_coupling_size_MHz": 3.62, "highest_NQR_line_MHz": 3.09}, "N2": {"Vzz_1e21_V_per_m2": 2.4, "asymmetry": 0.28, "Vzz_axis": "at 85° to the line to its nearest atom, an H", "isotope": "14N", "quadrupole_coupling_size_MHz": 1.19, "highest_NQR_line_MHz": 0.973}, "S": {"Vzz_1e21_V_per_m2": -1.48, "asymmetry": 0.97, "isotope": "33S", "quadrupole_coupling_size_MHz": 2.48, "highest_NQR_line_MHz": 1.42}}}, "structure": {"cell": {"a": 6.658, "b": 7.345, "c": 12.322, "alpha": 96.37, "beta": 103.19, "gamma": 98.48}, "sites": [["C", "2i", 0.013, 0.4194, 0.028], ["C", "2i", 0.0954, 0.106, 0.132], ["C", "2i", 0.0896, 0.8216, 0.8668], ["C", "2i", 0.1285, 0.6682, 0.9172], ["C", "2i", 0.1642, 0.1642, 0.4551], ["C", "2i", 0.2115, 0.4684, 0.3804], ["C", "2i", 0.2313, 0.1978, 0.0759], ["C", "2i", 0.284, 0.3044, 0.403], ["C", "2i", 0.3165, 0.5966, 0.3286], ["C", "2i", 0.4271, 0.6014, 0.6798], ["C", "2i", 0.4676, 0.2728, 0.3733], ["C", "2i", 0.4965, 0.5608, 0.2976], ["H", "2i", 0.0352, 0.8844, 0.2144], ["H", "2i", 0.0248, 0.0855, 0.3929], ["H", "2i", 0.0708, 0.498, 0.4039], ["H", "2i", 0.1107, 0.2307, 0.5244], ["H", "2i", 0.2008, 0.8892, 0.8251], ["H", "2i", 0.2863, 0.9253, 0.1905], ["H", "2i", 0.2591, 0.7243, 0.3141], ["H", "2i", 0.27, 0.6146, 0.9139], ["H", "2i", 0.2593, 0.0641, 0.4878], ["H", "2i", 0.2913, 0.3932, -0.0174], ["H", "2i", 0.2845, 0.6273, 0.7023], ["H", "2i", 0.3746, 0.1523, 0.0666], ["H", "2i", 0.4724, 0.8534, 0.6098], ["O", "2i", 0.1532, 0.2869, 0.7405], ["O", "2i", 0.4625, 0.3669, 0.8976], ["O", "2i", 0.4343, 0.1036, 0.7536], ["N", "2i", 0.139, 0.9553, 0.1781], ["N", "2i", 0.1854, 0.3441, 0.027], ["S", "2i", 0.3778, 0.2862, 0.7775]], "relaxed_in": "r²SCAN+rVV10", "starting_structure": "a measured one from the Crystallography Open Database"}, "ground_state": {"method": "r²SCAN+rVV10", "program": "dft", "energy_above_hull_meV_per_atom": 179, "magnetic_order": "none"}, "notes_on_the_results": {"notes": ["By Löwdin's projections, N1's p orbital along the axis of Vzz holds 1.66 electrons, and the two across it 1.29 each on average; N2's p orbital along the axis of Vzz holds 1.19 electrons, and the two across it 1.35 each on average. These counts move charge from anions to cations, so they compare only between sites with like neighbours, and to about 0.03 electron. In our tests such counts followed large changes of a gradient, but not always those of about 10%.", "Where the asymmetry is near 1, Vzz's sign and axis say little.", "The remaining notes are on the crystal's structure and ground state.", "Its volume ends 7% smaller than in the measured structure from which it began. The calculation leaves out thermal and zero-point expansion."]}, "run_times": {"this_property": ["r²SCAN+rVV10 single point with electric field gradients (62 atoms, 80 k-points): 39 s on 16 vCPUs (Intel Xeon).", "r²SCAN+rVV10 single point (62 atoms, 80 k-points): 40 s on 16 vCPUs (AMD EPYC).", "Together these used 21 vCPU-minutes."]}}